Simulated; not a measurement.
{"series": "A molecule breaks one of a surface atom's bonds (the etchant: HF; the proton's relay: H₂O; the surface: amorphous SiO₂ with 4.1 OH per nm²; the site: 1; the bond: to *O (a back bond); the atom's bonds to the solid: 3)", "what_changes": "the atom's end groups", "about": "These values are gathered from the members' own records, and the series may have further members that aren't given here. A pair of members is compared in the methods that have both. The methods disagree on it if two put it in opposite orders, each by more than any stated margin, and it's otherwise too close to tell if one is within that margin. Signs are counted likewise. A percentage is null where the mean size is within the margin. Agreement between methods doesn't show that they're right.", "quantities": [{"quantity": "the barrier from the lowest earlier minimum on the surface to the saddle, in eV", "methods_and_checks": ["Plane-wave PAW DFT on slabs in the DFT code, with no zero-point terms. A learned potential proposed the structures, r²SCAN+rVV10 converged them, and any other method is a single point on those. Where 17 saddles from the same search were set against experiments, mostly for small molecules on silicon and metals, r²SCAN+rVV10's energy from the gas was off by 0.38 eV on average (70% of their mean size), and too low in 16. Against seven measured activation energies of eliminations from silanes, halodisilanes and germanes in the gas, r²SCAN+rVV10 with zero-point terms was off by 0.18 eV on average (8%), and missed our mark on the changes between like reactions (0.28 eV off, or about 100% of their mean size). On those molecules ωB97M-V (7%) and CCSD(T) (5%) met our marks. The highest step of one atom's removal didn't predict the measured activation energies of eight whole etches of Si and SiO₂, and missed our mark. Three of those, all by halogens or their atoms, had a stage for which no path to a stable product was found, and the other five were off by 0.8 eV on average (about 80%). RPBE has no dispersion term, so can put a state that dispersion binds, as it does a large adsorbed molecule, far too high. The methods' agreement is therefore also counted without it. A value “on a cluster” is a hybrid's on the slab, corrected to the named method on a cluster that is cut from it, and so isn't independent of that hybrid's."], "members": [{"member": "(OH)", "note": "Its own record lists a doubt.", "r²SCAN+rVV10": 0.91, "CCSD(T) on a cluster": 1.02, "HSE06-D3(BJ)": 1.12, "rev-vdW-DF2": 1.04, "RPBE": 1.44, "ωB97M-V": 0.97}, {"member": "F", "note": "Its own record lists a doubt. It counts from a form of the surface 0.24 eV below the prepared one.", "r²SCAN+rVV10": 0.83, "CCSD(T) on a cluster": 1.03, "HSE06-D3(BJ)": 0.91, "rev-vdW-DF2": 0.8, "RPBE": 0.96, "ωB97M-V": 0.93}], "agreement": {"margin": 0.03, "all methods but CCSD(T) on a cluster and RPBE": {"on_each_member's_sign": {"agree": 2, "disagree": 0}, "on_each_pair's_order": {"agree": 1, "disagree": 0}}, "all methods": {"on_each_member's_sign": {"agree": 2, "disagree": 0}, "on_each_pair's_order": {"agree": 0, "disagree": 0, "too_close_to_tell": 1}}, "HSE06-D3(BJ) against r²SCAN+rVV10": {"on_each_member's_sign": {"agree": 2, "disagree": 0}, "on_each_pair's_order": {"agree": 1, "disagree": 0}, "mean_difference": 0.145, "mean_absolute_difference_as_percent_of_the_mean_size": 16.7, "mean_absolute_difference_in_changes_between_members_as_percent_of_their_mean_size": 162.5}, "rev-vdW-DF2 against r²SCAN+rVV10": {"on_each_member's_sign": {"agree": 2, "disagree": 0}, "on_each_pair's_order": {"agree": 1, "disagree": 0}, "mean_difference": 0.05, "mean_absolute_difference_as_percent_of_the_mean_size": 9.2, "mean_absolute_difference_in_changes_between_members_as_percent_of_their_mean_size": 200.0}, "ωB97M-V against r²SCAN+rVV10": {"on_each_member's_sign": {"agree": 2, "disagree": 0}, "on_each_pair's_order": {"agree": 1, "disagree": 0}, "mean_difference": 0.08, "mean_absolute_difference_as_percent_of_the_mean_size": 9.2, "mean_absolute_difference_in_changes_between_members_as_percent_of_their_mean_size": 50.0}, "CCSD(T) on a cluster against r²SCAN+rVV10": {"on_each_member's_sign": {"agree": 2, "disagree": 0}, "on_each_pair's_order": {"agree": 0, "disagree": 0, "too_close_to_tell": 1}, "mean_difference": 0.155, "mean_absolute_difference_as_percent_of_the_mean_size": 17.8, "mean_absolute_difference_in_changes_between_members_as_percent_of_their_mean_size": 112.5}, "RPBE against r²SCAN+rVV10": {"on_each_member's_sign": {"agree": 2, "disagree": 0}, "on_each_pair's_order": {"agree": 1, "disagree": 0}, "mean_difference": 0.33, "mean_absolute_difference_as_percent_of_the_mean_size": 37.9, "mean_absolute_difference_in_changes_between_members_as_percent_of_their_mean_size": 500.0}}}, {"quantity": "the largest rise on the whole way from the reactants to the products, any desorption included, in eV", "methods_and_checks": ["Plane-wave PAW DFT on slabs in the DFT code, with no zero-point terms. A learned potential proposed the structures, r²SCAN+rVV10 converged them, and any other method is a single point on those. Where 17 saddles from the same search were set against experiments, mostly for small molecules on silicon and metals, r²SCAN+rVV10's energy from the gas was off by 0.38 eV on average (70% of their mean size), and too low in 16. Against seven measured activation energies of eliminations from silanes, halodisilanes and germanes in the gas, r²SCAN+rVV10 with zero-point terms was off by 0.18 eV on average (8%), and missed our mark on the changes between like reactions (0.28 eV off, or about 100% of their mean size). On those molecules ωB97M-V (7%) and CCSD(T) (5%) met our marks. The highest step of one atom's removal didn't predict the measured activation energies of eight whole etches of Si and SiO₂, and missed our mark. Three of those, all by halogens or their atoms, had a stage for which no path to a stable product was found, and the other five were off by 0.8 eV on average (about 80%). RPBE has no dispersion term, so can put a state that dispersion binds, as it does a large adsorbed molecule, far too high. The methods' agreement is therefore also counted without it. A value “on a cluster” is a hybrid's on the slab, corrected to the named method on a cluster that is cut from it, and so isn't independent of that hybrid's."], "members": [{"member": "(OH)", "note": "Its own record lists a doubt.", "r²SCAN+rVV10": 0.91, "CCSD(T) on a cluster": 1.02, "HSE06-D3(BJ)": 1.12, "rev-vdW-DF2": 1.04, "RPBE": 1.44, "ωB97M-V": 0.97}, {"member": "F", "note": "Its own record lists a doubt. It counts from a form of the surface 0.24 eV below the prepared one.", "r²SCAN+rVV10": 0.83, "CCSD(T) on a cluster": 1.03, "HSE06-D3(BJ)": 0.91, "rev-vdW-DF2": 0.8, "RPBE": 0.96, "ωB97M-V": 0.93}], "agreement": {"margin": 0.03, "all methods but CCSD(T) on a cluster and RPBE": {"on_each_member's_sign": {"agree": 2, "disagree": 0}, "on_each_pair's_order": {"agree": 1, "disagree": 0}}, "all methods": {"on_each_member's_sign": {"agree": 2, "disagree": 0}, "on_each_pair's_order": {"agree": 0, "disagree": 0, "too_close_to_tell": 1}}, "HSE06-D3(BJ) against r²SCAN+rVV10": {"on_each_member's_sign": {"agree": 2, "disagree": 0}, "on_each_pair's_order": {"agree": 1, "disagree": 0}, "mean_difference": 0.145, "mean_absolute_difference_as_percent_of_the_mean_size": 16.7, "mean_absolute_difference_in_changes_between_members_as_percent_of_their_mean_size": 162.5}, "rev-vdW-DF2 against r²SCAN+rVV10": {"on_each_member's_sign": {"agree": 2, "disagree": 0}, "on_each_pair's_order": {"agree": 1, "disagree": 0}, "mean_difference": 0.05, "mean_absolute_difference_as_percent_of_the_mean_size": 9.2, "mean_absolute_difference_in_changes_between_members_as_percent_of_their_mean_size": 200.0}, "ωB97M-V against r²SCAN+rVV10": {"on_each_member's_sign": {"agree": 2, "disagree": 0}, "on_each_pair's_order": {"agree": 1, "disagree": 0}, "mean_difference": 0.08, "mean_absolute_difference_as_percent_of_the_mean_size": 9.2, "mean_absolute_difference_in_changes_between_members_as_percent_of_their_mean_size": 50.0}, "CCSD(T) on a cluster against r²SCAN+rVV10": {"on_each_member's_sign": {"agree": 2, "disagree": 0}, "on_each_pair's_order": {"agree": 0, "disagree": 0, "too_close_to_tell": 1}, "mean_difference": 0.155, "mean_absolute_difference_as_percent_of_the_mean_size": 17.8, "mean_absolute_difference_in_changes_between_members_as_percent_of_their_mean_size": 112.5}, "RPBE against r²SCAN+rVV10": {"on_each_member's_sign": {"agree": 2, "disagree": 0}, "on_each_pair's_order": {"agree": 1, "disagree": 0}, "mean_difference": 0.33, "mean_absolute_difference_as_percent_of_the_mean_size": 37.9, "mean_absolute_difference_in_changes_between_members_as_percent_of_their_mean_size": 500.0}}}, {"quantity": "the saddle's energy from the gas, in eV", "methods_and_checks": ["Plane-wave PAW DFT on slabs in the DFT code, with no zero-point terms. A learned potential proposed the structures, r²SCAN+rVV10 converged them, and any other method is a single point on those. Where 17 saddles from the same search were set against experiments, mostly for small molecules on silicon and metals, r²SCAN+rVV10's energy from the gas was off by 0.38 eV on average (70% of their mean size), and too low in 16. Against seven measured activation energies of eliminations from silanes, halodisilanes and germanes in the gas, r²SCAN+rVV10 with zero-point terms was off by 0.18 eV on average (8%), and missed our mark on the changes between like reactions (0.28 eV off, or about 100% of their mean size). On those molecules ωB97M-V (7%) and CCSD(T) (5%) met our marks. The highest step of one atom's removal didn't predict the measured activation energies of eight whole etches of Si and SiO₂, and missed our mark. Three of those, all by halogens or their atoms, had a stage for which no path to a stable product was found, and the other five were off by 0.8 eV on average (about 80%). RPBE has no dispersion term, so can put a state that dispersion binds, as it does a large adsorbed molecule, far too high. The methods' agreement is therefore also counted without it. A value “on a cluster” is a hybrid's on the slab, corrected to the named method on a cluster that is cut from it, and so isn't independent of that hybrid's."], "members": [{"member": "(OH)", "note": "Its own record lists a doubt.", "r²SCAN+rVV10": -0.5, "CCSD(T) on a cluster": -0.21, "HSE06-D3(BJ)": -0.23, "rev-vdW-DF2": -0.33, "RPBE": 0.59, "ωB97M-V": -0.31}, {"member": "F", "note": "Its own record lists a doubt. It counts from a form of the surface 0.24 eV below the prepared one.", "r²SCAN+rVV10": -0.44, "CCSD(T) on a cluster": -0.13, "HSE06-D3(BJ)": -0.21, "rev-vdW-DF2": -0.33, "RPBE": 0.53, "ωB97M-V": -0.26}], "agreement": {"margin": 0.03, "all methods but CCSD(T) on a cluster and RPBE": {"on_each_member's_sign": {"agree": 2, "disagree": 0}, "on_each_pair's_order": {"agree": 0, "disagree": 0, "too_close_to_tell": 1}}, "all methods": {"on_each_member's_sign": {"agree": 0, "disagree": 2}, "on_each_pair's_order": {"agree": 0, "disagree": 1}}, "HSE06-D3(BJ) against r²SCAN+rVV10": {"on_each_member's_sign": {"agree": 2, "disagree": 0}, "on_each_pair's_order": {"agree": 0, "disagree": 0, "too_close_to_tell": 1}, "mean_difference": 0.25, "mean_absolute_difference_as_percent_of_the_mean_size": 53.2, "mean_absolute_difference_in_changes_between_members_as_percent_of_their_mean_size": 66.7}, "rev-vdW-DF2 against r²SCAN+rVV10": {"on_each_member's_sign": {"agree": 2, "disagree": 0}, "on_each_pair's_order": {"agree": 0, "disagree": 0, "too_close_to_tell": 1}, "mean_difference": 0.14, "mean_absolute_difference_as_percent_of_the_mean_size": 29.8, "mean_absolute_difference_in_changes_between_members_as_percent_of_their_mean_size": 100.0}, "ωB97M-V against r²SCAN+rVV10": {"on_each_member's_sign": {"agree": 2, "disagree": 0}, "on_each_pair's_order": {"agree": 1, "disagree": 0}, "mean_difference": 0.185, "mean_absolute_difference_as_percent_of_the_mean_size": 39.4, "mean_absolute_difference_in_changes_between_members_as_percent_of_their_mean_size": 16.7}, "CCSD(T) on a cluster against r²SCAN+rVV10": {"on_each_member's_sign": {"agree": 2, "disagree": 0}, "on_each_pair's_order": {"agree": 1, "disagree": 0}, "mean_difference": 0.3, "mean_absolute_difference_as_percent_of_the_mean_size": 63.8, "mean_absolute_difference_in_changes_between_members_as_percent_of_their_mean_size": 33.3}, "RPBE against r²SCAN+rVV10": {"on_each_member's_sign": {"agree": 0, "disagree": 2}, "on_each_pair's_order": {"agree": 0, "disagree": 1}, "mean_difference": 1.03, "mean_absolute_difference_as_percent_of_the_mean_size": 219.1, "mean_absolute_difference_in_changes_between_members_as_percent_of_their_mean_size": 200.0}}}, {"quantity": "the adsorption energy, in eV", "methods_and_checks": ["Plane-wave PAW DFT on slabs in the DFT code, with no zero-point terms. A learned potential proposed the structures, r²SCAN+rVV10 converged them, and any other method is a single point on those. Where 17 saddles from the same search were set against experiments, mostly for small molecules on silicon and metals, r²SCAN+rVV10's energy from the gas was off by 0.38 eV on average (70% of their mean size), and too low in 16. Against seven measured activation energies of eliminations from silanes, halodisilanes and germanes in the gas, r²SCAN+rVV10 with zero-point terms was off by 0.18 eV on average (8%), and missed our mark on the changes between like reactions (0.28 eV off, or about 100% of their mean size). On those molecules ωB97M-V (7%) and CCSD(T) (5%) met our marks. The highest step of one atom's removal didn't predict the measured activation energies of eight whole etches of Si and SiO₂, and missed our mark. Three of those, all by halogens or their atoms, had a stage for which no path to a stable product was found, and the other five were off by 0.8 eV on average (about 80%). RPBE has no dispersion term, so can put a state that dispersion binds, as it does a large adsorbed molecule, far too high. The methods' agreement is therefore also counted without it. A value “on a cluster” is a hybrid's on the slab, corrected to the named method on a cluster that is cut from it, and so isn't independent of that hybrid's."], "members": [{"member": "(OH)", "note": "Its own record lists a doubt.", "r²SCAN+rVV10": -1.41, "CCSD(T) on a cluster": -1.23, "HSE06-D3(BJ)": -1.35, "rev-vdW-DF2": -1.37, "RPBE": -0.85, "ωB97M-V": -1.28}, {"member": "F", "note": "Its own record lists a doubt. It counts from a form of the surface 0.24 eV below the prepared one.", "r²SCAN+rVV10": -1.28, "CCSD(T) on a cluster": -1.16, "HSE06-D3(BJ)": -1.13, "rev-vdW-DF2": -1.13, "RPBE": -0.43, "ωB97M-V": -1.19}], "agreement": {"margin": 0.03, "all methods but CCSD(T) on a cluster and RPBE": {"on_each_member's_sign": {"agree": 2, "disagree": 0}, "on_each_pair's_order": {"agree": 1, "disagree": 0}}, "all methods": {"on_each_member's_sign": {"agree": 2, "disagree": 0}, "on_each_pair's_order": {"agree": 1, "disagree": 0}}, "HSE06-D3(BJ) against r²SCAN+rVV10": {"on_each_member's_sign": {"agree": 2, "disagree": 0}, "on_each_pair's_order": {"agree": 1, "disagree": 0}, "mean_difference": 0.105, "mean_absolute_difference_as_percent_of_the_mean_size": 7.8, "mean_absolute_difference_in_changes_between_members_as_percent_of_their_mean_size": 69.2}, "rev-vdW-DF2 against r²SCAN+rVV10": {"on_each_member's_sign": {"agree": 2, "disagree": 0}, "on_each_pair's_order": {"agree": 1, "disagree": 0}, "mean_difference": 0.095, "mean_absolute_difference_as_percent_of_the_mean_size": 7.1, "mean_absolute_difference_in_changes_between_members_as_percent_of_their_mean_size": 84.6}, "ωB97M-V against r²SCAN+rVV10": {"on_each_member's_sign": {"agree": 2, "disagree": 0}, "on_each_pair's_order": {"agree": 1, "disagree": 0}, "mean_difference": 0.11, "mean_absolute_difference_as_percent_of_the_mean_size": 8.2, "mean_absolute_difference_in_changes_between_members_as_percent_of_their_mean_size": 30.8}, "CCSD(T) on a cluster against r²SCAN+rVV10": {"on_each_member's_sign": {"agree": 2, "disagree": 0}, "on_each_pair's_order": {"agree": 1, "disagree": 0}, "mean_difference": 0.15, "mean_absolute_difference_as_percent_of_the_mean_size": 11.2, "mean_absolute_difference_in_changes_between_members_as_percent_of_their_mean_size": 46.2}, "RPBE against r²SCAN+rVV10": {"on_each_member's_sign": {"agree": 2, "disagree": 0}, "on_each_pair's_order": {"agree": 1, "disagree": 0}, "mean_difference": 0.705, "mean_absolute_difference_as_percent_of_the_mean_size": 52.4, "mean_absolute_difference_in_changes_between_members_as_percent_of_their_mean_size": 223.1}}}, {"quantity": "the reaction energy, in eV", "methods_and_checks": ["Plane-wave PAW DFT on slabs in the DFT code, with no zero-point terms. A learned potential proposed the structures, r²SCAN+rVV10 converged them, and any other method is a single point on those. Where 17 saddles from the same search were set against experiments, mostly for small molecules on silicon and metals, r²SCAN+rVV10's energy from the gas was off by 0.38 eV on average (70% of their mean size), and too low in 16. Against seven measured activation energies of eliminations from silanes, halodisilanes and germanes in the gas, r²SCAN+rVV10 with zero-point terms was off by 0.18 eV on average (8%), and missed our mark on the changes between like reactions (0.28 eV off, or about 100% of their mean size). On those molecules ωB97M-V (7%) and CCSD(T) (5%) met our marks. The highest step of one atom's removal didn't predict the measured activation energies of eight whole etches of Si and SiO₂, and missed our mark. Three of those, all by halogens or their atoms, had a stage for which no path to a stable product was found, and the other five were off by 0.8 eV on average (about 80%). RPBE has no dispersion term, so can put a state that dispersion binds, as it does a large adsorbed molecule, far too high. The methods' agreement is therefore also counted without it. A value “on a cluster” is a hybrid's on the slab, corrected to the named method on a cluster that is cut from it, and so isn't independent of that hybrid's."], "members": [{"member": "(OH)", "note": "Its own record lists a doubt. It's to the lowest product found, which is at another bond or site than the path. The path's own is -1.13 eV in r²SCAN+rVV10. ", "r²SCAN+rVV10": -1.66, "CCSD(T) on a cluster": -1.56, "HSE06-D3(BJ)": -1.61, "rev-vdW-DF2": -1.58, "RPBE": -1.48, "ωB97M-V": -1.59}, {"member": "F", "note": "Its own record lists a doubt. It counts from a form of the surface 0.24 eV below the prepared one.", "r²SCAN+rVV10": -1.38, "CCSD(T) on a cluster": -1.32, "HSE06-D3(BJ)": -1.3, "rev-vdW-DF2": -1.3, "RPBE": -1.24, "ωB97M-V": -1.32}], "agreement": {"margin": 0.03, "all methods but CCSD(T) on a cluster and RPBE": {"on_each_member's_sign": {"agree": 2, "disagree": 0}, "on_each_pair's_order": {"agree": 1, "disagree": 0}}, "all methods": {"on_each_member's_sign": {"agree": 2, "disagree": 0}, "on_each_pair's_order": {"agree": 1, "disagree": 0}}, "HSE06-D3(BJ) against r²SCAN+rVV10": {"on_each_member's_sign": {"agree": 2, "disagree": 0}, "on_each_pair's_order": {"agree": 1, "disagree": 0}, "mean_difference": 0.065, "mean_absolute_difference_as_percent_of_the_mean_size": 4.3, "mean_absolute_difference_in_changes_between_members_as_percent_of_their_mean_size": 10.7}, "rev-vdW-DF2 against r²SCAN+rVV10": {"on_each_member's_sign": {"agree": 2, "disagree": 0}, "on_each_pair's_order": {"agree": 1, "disagree": 0}, "mean_difference": 0.08, "mean_absolute_difference_as_percent_of_the_mean_size": 5.3, "mean_absolute_difference_in_changes_between_members_as_percent_of_their_mean_size": 0.0}, "ωB97M-V against r²SCAN+rVV10": {"on_each_member's_sign": {"agree": 2, "disagree": 0}, "on_each_pair's_order": {"agree": 1, "disagree": 0}, "mean_difference": 0.065, "mean_absolute_difference_as_percent_of_the_mean_size": 4.3, "mean_absolute_difference_in_changes_between_members_as_percent_of_their_mean_size": 3.6}, "CCSD(T) on a cluster against r²SCAN+rVV10": {"on_each_member's_sign": {"agree": 2, "disagree": 0}, "on_each_pair's_order": {"agree": 1, "disagree": 0}, "mean_difference": 0.08, "mean_absolute_difference_as_percent_of_the_mean_size": 5.3, "mean_absolute_difference_in_changes_between_members_as_percent_of_their_mean_size": 14.3}, "RPBE against r²SCAN+rVV10": {"on_each_member's_sign": {"agree": 2, "disagree": 0}, "on_each_pair's_order": {"agree": 1, "disagree": 0}, "mean_difference": 0.16, "mean_absolute_difference_as_percent_of_the_mean_size": 10.5, "mean_absolute_difference_in_changes_between_members_as_percent_of_their_mean_size": 14.3}}}]}